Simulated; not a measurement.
{"reaction": "[Ru(NH₃)₆(H₂O)]⁴⁺ + e⁻ ⇌ [Ru(NH₃)₆]³⁺ + H₂O", "what": "Reduction of Ru(IV) with 6 × ammonia, at a net charge of +4, to Ru(III), with no proton", "ligand": {"name": "ammonia", "as_a_neutral_molecule": "NH₃", "SMILES_without_its_movable_protons,_and_with_its_donors_numbered": "[NH3:1]"}, "about": "An equilibrium in water at 25 °C and infinite dilution, of the sort that decides what wet etches, cleans and polishes dissolve and keep in solution. A complex here has one central atom, and is given in its lowest form found, with whatever number of bound waters that has. Ions and ligands are crossed to fill series, so many of these species would really precipitate, polymerise or react further, or form too slowly to be seen, and none of that is considered.", "series": ["Reduction of M(IV) with 6 × ammonia, at a net charge of +4, to M(III), with no proton", "Reduction of Ru(IV) with 6 × L, at a net charge of +4, to Ru(III), with no proton", "Reduction of Ru(IV) with n × ammonia, at a net charge of +4, to Ru(III), with no proton", "Reduction of Ru(IV) with 6 × ammonia, at a net charge of q, to Ru(III), with no proton"], "method": {"solvent": "There are two models of the water, both inside a continuum. The fuller one gives each solute 12 explicit outer waters, beyond any that are bound to its centre. The other has no outer waters. The continuum has no hydrogen bonds, and hydrates small or highly charged ions too weakly, so without outer waters a reaction that neutralises charge is often too favourable by many powers of ten.", "structures": "The learned potential OrbMol-v2, with a cheap continuum and corrections from DFT, searched the number of bound waters, the donors, the protons' places, the shape and the conformation. The lowest forms were then relaxed in B3LYP-D4 by PySCF, in C-PCM water with SMD's radii, with def2-SVP on H to F, def2-TZVP on heavier atoms (less the main groups' f functions), and diffuse functions on N, chalcogens and halogens. They were ranked by their free energy in ωB97M-V, the main method, less 8 kJ/mol for each bound water, which is our estimate of its gain from outer waters. The lowest was given outer waters, as were any close second and any likely form with one or two more bound waters, which may last only among outer ones. The lowest of those was then taken, by that method and the potential's vibrations, or by DFT's own where those were in doubt. It's used in every method. The model with no outer waters uses the form from which that cluster was begun, which needn't be its own lowest. Except under its clusters, a species is described below as it is with no outer waters.", "outer_waters": "The learned potential searched about 250 arrangements of the outer waters on that form, and B3LYP-D4 relaxed the whole of the likeliest cluster in which the solute keeps its protons and ligands. Its vibrations are from one-sided differences of DFT's forces, less the potential's estimate of their anharmonic error. A solute X has the chemical potential of X(H₂O)₁₂, less that of (H₂O)₁₂ at a twelfth of the liquid's concentration. One minimum so stands for the liquid's many arrangements. Bound waters may come off as it relaxes, which leaves more than 12 outer ones, and those further ones are subtracted at water's own chemical potential. The solute's conformation isn't searched again among the waters, so it may keep an inner hydrogen bond that they would really open. A free ligand, or an ion with only water's ligands, usually has the mean of two or three independent searches. Any CCSD(T) value with outer waters is ωB97M-V's, plus what CCSD(T) changes in the reaction without them, in which each proton is for this counted as H₃O⁺ less H₂O. There is none if a species has another form among the waters.", "free_energies": "All methods share the terms for nuclear motion: a rigid rotor with B3LYP-D4's unscaled harmonic vibrations, from differences of its forces, with Grimme's free-rotor entropy for modes under about 100 cm⁻¹. Small imaginary wavenumbers, which waters' nearly free turns often give, count as real. The terms include the spin's multiplicity and the symmetry number, which for a complex and its clusters is that of its donors on the nearest ideal polyhedron, halved if it's chiral and its ligand isn't. A linear complex has the whole molecule's, if that is larger. Other forms, conformers and orbital degeneracy aren't counted. Solutes are at 1 mol/L, and water is the pure liquid.", "energies": "Final energies are single points by PySCF, in the def2-TZVPD basis with density fitting, in SMD's continuum of water at 25 °C, with SMD18's radii for Br and I and at least 2 Å for each metal. Elements past Kr have def2's scalar-relativistic core potentials, and there is no other relativity, no spin–orbit coupling and no counterpoise correction. The second continuum is C-PCM, with 1.2 times the van der Waals radii (1.32 Å for H, and at least 2.4 Å for metals) and no surface tensions. The values in a vacuum are on the same structures. There most ions with two or more negative charges don't bind their last electrons, which only the basis holds in. Open shells are unrestricted. Several fillings of the centre's open shell were tried where its levels lie close.", "water": "With outer waters, a water molecule's chemical potential is the step from (H₂O)₁₂ to (H₂O)₁₃, by the means of about 16 searches of each. Without them, it's that of one molecule in the continuum, at 55.34 mol/L.", "protons": "With outer waters, the proton's chemical potential is calculated, as the step from (H₂O)₁₂ to H⁺(H₂O)₁₂. Without them it isn't calculated: its hydration free energy is −1112.5 kJ/mol, which Tissandier and colleagues derived from measurements (as given by Kelly, Cramer and Truhlar, J. Phys. Chem. B 111, 408).", "electrons": "The electron is at the standard hydrogen electrode, with H₂ gas at 1 bar calculated in the same method.", "properties": "Charges, spins and Wiberg's bond orders are of ωB97M-V's orbitals in SMD, in intrinsic atomic orbitals that are built on the free atoms' Hartree–Fock orbitals. The frontier levels are that calculation's too, where the lowest empty one is often a diffuse state, and the dipole is about the centre of mass.", "tests": "Of 464 species that were searched again with twice the starts, 13 came out over 14 kJ/mol lower with outer waters, which is 2.5 powers of ten in a constant, and 13 as much higher. The largest fall was 25 kJ/mol. Of 925 searches of outer waters on ions that had several, 1 ended over 25 kJ/mol above their middle one, or the lower of two. Such a stray is left out, but wouldn't be noticed in a complex with a ligand, which nearly always has only one. In 189 reactions with no outer waters, ωB97M-V/def2-QZVPPD was 2.9 kJ/mol from the main method on average (4.2% of their free energies' mean size). In 189 reactions with no outer waters, ωB97M-V by Psi4 was 0.9 kJ/mol from the main method on average (1.3% of their free energies' mean size).", "runs": "The runs below include those on rival forms, whose warnings needn't apply to the forms that are used."}, "results": [{"model": "with 12 outer waters", "equation": "[Ru(NH₃)₆(H₂O)]⁴⁺ + e⁻ ⇌ [Ru(NH₃)₆]³⁺ + H₂O", "known_error": "Against 76 potentials that were measured, or follow from measured constants, ωB97M-V's values with 12 outer waters were 0.20 V off on average (34% of their mean size), with a mean error of +0.12. The other methods' average misses were: PBE0-D3(BJ) 0.19, r²SCAN-D4 0.31, CCSD(T) 0.08 (on 12). Between like-charged cases that differ only in the ion or the ligand, the 104 changes were off by 35% of their measured mean size, and 96% of the 83 of 0.2 V or more had the right sign. Within one oxidation state, the 46 changes were off by 14% of their measured mean size, and 100% of the 35 of 0.2 V or more had the right sign. The check of ωB97M-V, whose marks were 0.3 V, 50% and 85%, was passed. For the 5 with this ligand, the mean error was +0.09, with a standard deviation of 0.03. Too few have this case's charges or this ion to give an error for those.", "scatter": "Independent searches of one solute's outer waters scatter by about 6 kJ/mol, which here is a standard deviation of about 0.08 in the value.", "standard potential against the hydrogen electrode, in V": {"ωB97M-V": 1.92, "PBE0-D3(BJ)": 1.95, "r²SCAN-D4": 1.55}, "agreement": "The 3 methods agree in sign, and span 0.40, or 21% of ωB97M-V's value. They share the structures and the model of the water, whose errors aren't in that spread."}, {"model": "with no outer waters", "equation": "[Ru(NH₃)₆(H₂O)]⁴⁺ + e⁻ ⇌ [Ru(NH₃)₆]³⁺ + H₂O", "known_error": "Against 76 potentials that were measured, or follow from measured constants, ωB97M-V's values with no outer waters were 0.47 V off on average (83% of their mean size), with a mean error of +0.43. The other methods' average misses were: PBE0-D3(BJ) 0.36, r²SCAN-D4 0.27, LC-ωPBE-D3(BJ) 0.44, CCSD(T) 0.29 (on 12). Between like-charged cases that differ only in the ion or the ligand, the 104 changes were off by 29% of their measured mean size, and 99% of the 83 of 0.2 V or more had the right sign. Within one oxidation state, the 46 changes were off by 18% of their measured mean size, and 100% of the 35 of 0.2 V or more had the right sign. The check of ωB97M-V, whose marks were 0.3 V, 50% and 85%, was missed. For the 5 with this ligand, the mean error was +0.44, with a standard deviation of 0.12. Too few have this case's charges or this ion to give an error for those.", "standard potential against the hydrogen electrode, in V": {"ωB97M-V": 2.77, "PBE0-D3(BJ)": 2.6, "r²SCAN-D4": 2.24, "LC-ωPBE-D3(BJ)": 2.77}, "agreement": "The 4 methods agree in sign, and span 0.53, or 19% of ωB97M-V's value. They share the structures and the model of the water, whose errors aren't in that spread.", "in_another_continuum": {"ωB97M-V in C-PCM": 3.23}}], "free_energy's_parts_kJ_per_mol, with H₂ as the reductant": {"ωB97M-V energy in a vacuum": -434.2, "ωB97M-V SMD solvation": 1362.4, "the protons' cited hydration": -1112.5, "B3LYP-D4 nuclear motion, with spin and symmetry": -83.2, "total with no outer waters": -267.6, "ωB97M-V change to the model with outer waters": 82.4, "total with 12 outer waters": -185.2}, "species": [{"species": "[Ru(NH₃)₆(H₂O)]⁴⁺", "spin": "singlet", "spins_tried": ["triplet", "singlet"], "coordination_number": 7, "shape": "capped trigonal prismatic", "opposite_each_other": ["NH₃ and NH₃", "NH₃ and NH₃"], "bonds_to_the_centre": [{"donor": "NH₃", "B3LYP-D4_lengths_Å": [2.108, 2.109, 2.134, 2.135, 2.135, 2.136], "ωB97M-V_bond_orders": [0.59, 0.59, 0.44, 0.44, 0.48, 0.49]}, {"donor": "H₂O", "B3LYP-D4_lengths_Å": [2.085], "ωB97M-V_bond_orders": [0.35]}], "ωB97M-V_charges_e": {"Ru": 1.35, "NH₃, on average": 0.4, "H₂O": 0.26}, "most_positive_proton": {"on": "O", "ωB97M-V_charge_e": 0.461, "B3LYP-D4_bond_length_Å": 0.974}, "ωB97M-V_levels_eV": {"highest filled": -11.605, "lowest empty": -1.456}, "ωB97M-V_dipole_D": 1.75, "ωB97M-V_SMD_solvation_energy_kJ_per_mol": -3187.0, "B3LYP-D4_zero_point_energy_kJ_per_mol": 713.9, "symmetry_number": 2, "searched": {"relaxations by the learned potential": 528, "constitutions ranked by DFT": 5, "forms that DFT began to relax": 15}, "other_forms": [{"form": "[Ru(NH₃)₆(H₂O)]⁴⁺", "spin": "singlet", "shape": "capped trigonal prismatic", "donors": {"NH₃": 6, "H₂O": 1}, "free_energy_above_it_with_no_outer_waters_kJ_per_mol": {"ωB97M-V": -2.2, "PBE0-D3(BJ)": -2.4, "r²SCAN-D4": -2.4, "LC-ωPBE-D3(BJ)": -2.3}}, {"form": "[Ru(NH₃)₆]⁴⁺", "spin": "triplet", "shape": "octahedral", "donors": {"NH₃": 6}, "free_energy_above_it_with_no_outer_waters_kJ_per_mol": {"ωB97M-V": 14.3, "PBE0-D3(BJ)": -5.3, "r²SCAN-D4": -2.5, "LC-ωPBE-D3(BJ)": -11.7}}], "B3LYP-D4_harmonic_wavenumbers_cm⁻¹": "55 82 182 202 218 226 235 266 291 302 309 323 331 333 346 367 392 399 414 423 439 460 464 489 494 513 765 772 806 812 831 847 858 876 896 900 915 950 954 1344 1347 1363 1370 1385 1418 1586 1589 1596 1598 1604 1605 1609 1622 1624 1628 1646 1655 1718 3411 3417 3421 3424 3426 3430 3514 3520 3522 3523 3525 3527 3528 3530 3530 3532 3536 3540 3691 3770", "B3LYP-D4_atoms_Å": "Ru 0.000 0.000 0.000; N 0.912 -1.900 0.069; H 1.919 -1.859 -0.131; H 0.815 -2.331 0.995; H 0.492 -2.564 -0.592; N -1.562 -1.271 0.710; H -1.313 -1.757 1.579; H -1.823 -1.994 0.029; H -2.420 -0.748 0.917; N 0.619 -0.510 -1.951; H 0.087 -1.300 -2.339; H 1.614 -0.758 -1.994; H 0.495 0.275 -2.601; N 1.426 1.507 -0.496; H 2.362 1.128 -0.683; H 1.153 2.051 -1.323; H 1.539 2.189 0.262; N -1.582 0.581 -1.313; H -2.391 0.885 -0.762; H -1.316 1.380 -1.902; H -1.915 -0.164 -1.935; N 1.168 -0.027 1.787; H 2.142 -0.317 1.644; H 1.209 0.905 2.211; H 0.766 -0.650 2.498; O -0.933 1.536 1.058; H -1.815 1.452 1.463; H -0.468 2.263 1.509", "forms_compared_with_outer_waters": {"about": "Each is from its own search, and as DFT left it. Their free energies are by ωB97M-V and the learned potential's vibrations, and are unsure by about 10 kJ/mol. ", "forms": [{"form": "[Ru(NH₃)₆(H₂O)]⁴⁺", "spin": "singlet", "shape": "capped trigonal prismatic", "donors": {"NH₃": 6, "H₂O": 1}, "free_energy_kJ_per_mol": 0}, {"form": "[Ru(NH₃)₆(H₂O)]⁴⁺", "spin": "singlet", "shape": "capped octahedral", "donors": {"NH₃": 6, "H₂O": 1}, "free_energy_kJ_per_mol": 9}, {"form": "[Ru(NH₃)₆]⁴⁺", "spin": "triplet", "shape": "octahedral", "donors": {"NH₃": 6}, "free_energy_kJ_per_mol": 29}]}, "its_clusters_with_outer_waters": [{"hydrogen_bonds_given_to_the_outer_waters": 14, "hydrogen_bonds_taken_from_them": 0, "ωB97M-V_charge_on_them_e": 0.7, "B3LYP-D4_bonds_to_the_centre_Å": {"NH₃": [2.111, 2.116, 2.131, 2.135, 2.136, 2.142], "H₂O": [2.056]}, "ωB97M-V_chemical_potential_less_that_with_no_outer_waters_kJ_per_mol": -68.6}], "the_first_cluster's_B3LYP-D4_atoms_Å": "Ru 0.000 0.000 0.000; N 1.062 -1.822 0.109; H 2.074 -1.635 0.064; H 0.863 -2.317 0.994; H 0.811 -2.440 -0.679; N -1.401 -1.485 0.628; H -1.087 -2.009 1.458; H -1.638 -2.169 -0.108; H -2.268 -1.005 0.879; N 1.206 -0.203 -1.727; H 0.941 -1.062 -2.235; H 2.208 -0.268 -1.484; H 1.084 0.581 -2.371; N 0.815 1.942 -0.352; H 1.846 1.966 -0.338; H 0.478 2.333 -1.246; H 0.509 2.592 0.374; N -1.402 0.101 -1.601; H -2.358 0.222 -1.253; H -1.208 0.912 -2.207; H -1.403 -0.737 -2.187; N 1.190 0.211 1.768; H 2.194 0.223 1.566; H 0.968 1.089 2.252; H 1.035 -0.534 2.453; O -1.353 1.105 1.084; H -2.245 1.360 0.682; H -1.051 1.773 1.772; O 3.751 2.034 0.125; H 3.958 2.315 1.031; H 4.335 2.564 -0.440; O -3.580 1.641 -0.121; H -3.473 2.461 -0.663; H -4.365 1.782 0.429; O -4.386 -1.396 -2.320; H -4.193 -0.908 -3.136; H -4.489 -0.706 -1.645; O -2.366 -3.133 -1.625; H -2.750 -4.020 -1.562; H -3.102 -2.538 -1.911; O 0.680 4.844 1.564; H 0.182 5.054 0.758; H 1.590 4.697 1.258; O 1.060 -1.570 4.738; H 0.556 -0.760 4.916; H 1.980 -1.274 4.660; O -3.033 3.826 -1.697; H -2.898 4.648 -1.198; H -3.721 4.040 -2.348; O 0.136 -3.023 2.596; H 0.120 -3.970 2.796; H 0.468 -2.573 3.408; O -0.303 2.671 2.879; H -0.825 2.930 3.654; H 0.028 3.510 2.469; O 3.735 -0.673 -0.352; H 4.554 -0.995 -0.755; H 3.883 0.281 -0.153; O -0.700 2.717 -2.744; H -1.511 3.195 -2.455; H -0.497 3.051 -3.630; O 0.202 -2.828 -2.488; H -0.749 -3.008 -2.292; H 0.507 -3.554 -3.050"}, {"species": "[Ru(NH₃)₆]³⁺", "spin": "doublet", "spins_tried": ["doublet"], "ωB97M-V_⟨S²⟩": 0.754, "coordination_number": 6, "shape": "octahedral", "bonds_to_the_centre": [{"donor": "NH₃", "B3LYP-D4_lengths_Å": [2.118, 2.118, 2.118, 2.118, 2.119, 2.119], "ωB97M-V_bond_orders": [0.41, 0.41, 0.41, 0.41, 0.41, 0.41]}], "ωB97M-V_charges_e": {"Ru": 1.24, "NH₃, on average": 0.29}, "ωB97M-V_spin_on_the_centre": 1.03, "most_positive_proton": {"on": "N", "ωB97M-V_charge_e": 0.35, "B3LYP-D4_bond_length_Å": 1.027}, "ωB97M-V_levels_eV": {"highest filled": -10.002, "lowest empty": -1.387}, "ωB97M-V_dipole_D": 0.01, "ωB97M-V_SMD_solvation_energy_kJ_per_mol": -1793.8, "B3LYP-D4_zero_point_energy_kJ_per_mol": 622.9, "B3LYP-D4_symmetric_stretch_of_the_bonds_to_the_centre_cm⁻¹": 476, "symmetry_number": 24, "searched": {"relaxations by the learned potential": 792, "constitutions ranked by DFT": 4, "forms that DFT began to relax": 6}, "B3LYP-D4_harmonic_wavenumbers_cm⁻¹": "35i 13 96 98 102 122 168 170 201 203 209 213 229 252 259 437 439 440 447 449 476 676 686 713 746 750 754 760 781 785 809 814 815 1314 1316 1319 1337 1338 1354 1578 1580 1580 1584 1586 1590 1592 1593 1595 1595 1596 1608 3428 3429 3429 3430 3431 3433 3523 3523 3524 3524 3525 3526 3533 3534 3535 3536 3539 3539", "B3LYP-D4_atoms_Å": "Ru 0.000 0.000 0.000; N 0.529 -1.573 -1.317; H 0.836 -1.211 -2.227; H -0.246 -2.212 -1.518; H 1.303 -2.150 -0.971; N 1.725 1.076 -0.597; H 1.835 1.069 -1.618; H 1.702 2.065 -0.327; H 2.596 0.689 -0.220; N -0.530 1.573 1.316; H -0.822 1.212 2.232; H -1.315 2.139 0.978; H 0.240 2.223 1.504; N 1.114 -0.914 1.552; H 1.992 -0.428 1.762; H 1.360 -1.891 1.357; H 0.586 -0.931 2.432; N -1.116 0.913 -1.551; H -1.990 0.422 -1.766; H -1.369 1.887 -1.353; H -0.587 0.937 -2.431; N -1.725 -1.076 0.596; H -1.708 -2.062 0.314; H -1.830 -1.081 1.617; H -2.597 -0.681 0.229", "its_clusters_with_outer_waters": [{"hydrogen_bonds_given_to_the_outer_waters": 11, "hydrogen_bonds_taken_from_them": 0, "ωB97M-V_charge_on_them_e": 0.37, "B3LYP-D4_bonds_to_the_centre_Å": {"NH₃": [2.11, 2.116, 2.116, 2.119, 2.121, 2.121]}, "ωB97M-V_chemical_potential_less_that_with_no_outer_waters_kJ_per_mol": -2.2}], "the_first_cluster's_B3LYP-D4_atoms_Å": "Ru 0.000 0.000 0.000; N 0.576 -1.636 -1.202; H 0.911 -1.295 -2.119; H -0.200 -2.292 -1.379; H 1.348 -2.176 -0.803; N 1.625 1.167 -0.705; H 1.404 1.713 -1.541; H 1.914 1.835 0.021; H 2.451 0.608 -0.932; N -0.566 1.656 1.195; H -1.039 1.335 2.048; H -1.201 2.302 0.711; H 0.254 2.191 1.501; N 1.289 -0.750 1.509; H 1.398 -0.118 2.306; H 2.229 -0.914 1.122; H 0.970 -1.644 1.892; N -1.252 0.692 -1.559; H -2.066 0.082 -1.716; H -1.609 1.643 -1.392; H -0.743 0.726 -2.448; N -1.599 -1.117 0.820; H -1.509 -2.125 0.670; H -1.618 -0.959 1.838; H -2.517 -0.846 0.459; O 2.245 2.621 1.910; H 3.082 2.090 1.940; H 2.518 3.545 2.014; O 4.278 -0.487 -2.508; H 4.242 -0.642 -1.532; H 4.809 0.315 -2.619; O -2.226 3.394 -0.629; H -1.845 4.222 -0.961; H -3.177 3.571 -0.556; O 4.383 0.946 2.039; H 5.279 1.353 2.113; H 4.211 0.494 2.896; O 3.996 -0.986 0.179; H 4.517 -1.762 0.437; H 4.247 -0.276 0.826; O 1.246 1.214 4.160; H 2.041 0.669 4.345; H 1.530 1.817 3.438; O 3.594 -0.320 4.393; H 4.150 -0.227 5.184; H 3.460 -1.276 4.292; O 1.749 -0.366 -3.599; H 1.786 -0.852 -4.435; H 2.673 -0.392 -3.249; O -1.131 -0.091 3.648; H -1.709 0.027 4.415; H -0.279 0.346 3.892; O -1.845 -3.334 -1.488; H -1.932 -4.003 -2.183; H -2.510 -2.644 -1.710; O -3.571 -1.208 -1.973; H -4.310 -1.154 -1.347; H -3.988 -1.185 -2.849; O 6.888 2.075 2.233; H 6.887 3.041 2.144; H 7.497 1.769 1.542"}], "run_times": ["a search by a learned potential (OrbMol-v2, with a cheap continuum), with single points and forces by B3LYP-D4 in C-PCM water in PySCF, 3 runs (28 atoms): 233 to 275 s each on 16 vCPUs (AMD EPYC, Intel Xeon).", "relaxation of the likeliest forms by B3LYP-D4 in C-PCM water, in PySCF, 4 runs (25 to 28 atoms): 540 to 2,629 s each on 8 vCPUs (AMD EPYC, Intel Xeon).", "a search by a learned potential (OrbMol-v2, with a cheap continuum), with single points by B3LYP-D4 in C-PCM water in PySCF (3 atoms): 18 s on 8 vCPUs (AMD EPYC).", "relaxation of the likeliest forms by B3LYP-D4 in C-PCM water, in PySCF (3 atoms): 17 s on 4 vCPUs (AMD EPYC).", "vibrations by B3LYP-D4 in C-PCM water, in PySCF, 2 runs (2 to 3 atoms): 5 to 7 s each on 4 vCPUs (AMD EPYC).", "def2-TZVPD single points in PySCF, in four functionals in SMD water, and in ωB97M-V also in C-PCM and a vacuum, 11 runs (2 to 28 atoms): 5 to 1,164 s each on 4 vCPUs (AMD EPYC, Intel Xeon).", "vibrations by B3LYP-D4 in C-PCM water, in PySCF, 4 runs (25 to 28 atoms): 743 to 803 s each on 16 vCPUs (AMD EPYC).", "a search of outer waters by a learned potential (OrbMol-v2, with a cheap continuum), 4 runs (61 to 64 atoms): 730 to 1,834 s each on 32 vCPUs (AMD EPYC, Intel Xeon).", "relaxation with outer waters by B3LYP-D4 in C-PCM water, in PySCF, 4 runs (61 to 64 atoms): 1,263 to 1,989 s each on 16 vCPUs (AMD EPYC, Intel Xeon).", "def2-TZVPD single points in PySCF, in three functionals in SMD water, 2 runs (64 atoms): 1,285 to 1,322 s each on 32 vCPUs (AMD EPYC, Intel Xeon).", "def2-TZVPD single points in PySCF, in three functionals in SMD water, 2 runs (61 atoms): 1,743 to 2,302 s each on 16 vCPUs (AMD EPYC).", "vibrations with outer waters by B3LYP-D4 in C-PCM water, in PySCF, 7 runs (61 to 64 atoms): 1,927 to 3,798 s each on 32 vCPUs (AMD EPYC, Intel Xeon).", "a search by a learned potential (OrbMol-v2, with a cheap continuum), with single points by B3LYP-D4 in C-PCM water in PySCF, 2 runs (28 atoms): 112 to 176 s each on 16 vCPUs (AMD EPYC, Intel Xeon).", "relaxation by B3LYP-D4 in C-PCM water, in PySCF (2 atoms): 17 s on 4 vCPUs (AMD EPYC)."]}